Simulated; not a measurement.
{"formula": "NaBH4", "space_group": "P4_2/nmc", "property": "relaxed structure and ground state", "method": {"name": "r²SCAN+D4", "program": "dft", "in_general": "The crystal is relaxed with density functional theory in a plane-wave PAW code, using r²SCAN+D4, with spin. That is r²SCAN, a meta-GGA functional, with the D4 correction for dispersion forces. DFT starts from a learned potential's guess (PET-MAD or PET-OMat) where that lies near the starting structure, and from the starting structure too where the guess goes far. A few collinear magnetic orders are tried wherever a moment survives, and the relaxation keeps the starting symmetry unless such an order lowers it. All this is at 0 K, for perfectly ordered crystals, without zero-point energy, spin–orbit coupling or a Hubbard U. D4 adds an attraction between pairs of atoms, whose strength goes by their elements, their numbers of neighbours and their estimated charges, and a term for triples. For many elements the pairs' strength can change abruptly with the number of neighbours, which put steps of up to 40 meV per atom in the energies of their measured crystals as we scaled the cells. Such steps turned up with Be, Na, Mg, K, Ca, Cr, Mn, Fe, Co, Ni, Rb, Sr, Tc, Ru, Pd, In, Sn, Cs, Ba, Eu, Re, Os, Tl and Pb, though seldom with some of them. Smaller ones, of up to about 7 meV per atom, also turned up with some of the other elements, most often Mo and W.", "caveats": ["At room temperature it is cubic, with its BH₄ ions oriented at random. This is the ordered tetragonal form that it takes when cold."]}, "notes": ["The dispersion term of r²SCAN+D4 can change abruptly with an atom's number of neighbours. As we scaled measured crystals' cells, this put steps of up to 18 meV per atom in the energies of some with Na. We didn't check this crystal or its elements' references for such a step. One could make its cell and energy wrong."], "values": {"volume_Å3_per_atom": 8.82, "density_g_per_cm3": 1.19, "formation_energy_eV_per_atom": -0.391, "band_gap_eV": 6.83, "least_direct_gap_eV": 6.88, "magnetic_order": "none"}, "structure": {"origin_choice": 2, "cell": {"a": 4.276, "c": 5.79}, "sites": [["Na", "2a", 0.75, 0.25, 0.75], ["B", "2b", 0.75, 0.25, 0.25], ["H", "8g", 0.25, 0.5166, 0.6293]], "relaxed_in": "r²SCAN+D4", "starting_structure": "a calculated one from the Materials Project", "before_relaxation": {"space_group": "P4_2/nmc", "origin_choice": 2, "cell": {"a": 4.276, "c": 5.799}, "sites": [["Na", "2a", 0.75, 0.25, 0.75], ["B", "2b", 0.75, 0.25, 0.25], ["H", "8g", 0.25, 0.5168, 0.6293]]}}, "notes_on_the_results": {"notes": ["Relaxed NaBH₄: space group P4_2/nmc, 12 atoms in the primitive cell, 8.82 Å³ per atom, 1.19 g/cm³", "Neighbours: Na has 12 H (4 at 2.41 and 8 at 2.52 Å). B has 4 H at 1.22 Å. H has 1 B at 1.22 Å and 3 Na (1 at 2.41 and 2 at 2.52 Å).", "Formation energy: −0.391 eV per atom, from bcc Na (space group Im-3m), α-rhombohedral B (space group R-3m) and H₂ molecules.", "Magnetism: no moments survive from a start with parallel spins.", "Band gap (r²SCAN+D4): 6.83 eV, indirect, from Γ to a point near k = (0, 0, 0.21). At their nearest, the two edges' k-points lie 0.22 Å⁻¹ apart. The least direct gap is 6.88 eV, at a point near k = (0, 0, 0.17). Here k is in the reciprocal axes of the conventional cell."]}, "run_times": {"this_calculation": ["r²SCAN+D4 single point (12 atoms, 96 k-points, spin-polarised): 4 s on 4 vCPUs (AMD EPYC).", "r²SCAN+D4 relaxation (12 atoms, 96 k-points, 7 steps): 6 s on 4 vCPUs (AMD EPYC).", "r²SCAN+D4 relaxation (12 atoms, 360 k-points, 2 steps): 5 s on 16 vCPUs (Intel Xeon).", "r²SCAN+D4 single point with band energies, 2 runs (12 atoms, 96 k-points): 4 s (bands at 17 k-points) and 5 s (bands at 78 k-points) on 4 vCPUs (AMD EPYC).", "Together these used 2.6 vCPU-minutes."]}}